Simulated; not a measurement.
{"formula": "CaPtP2O7", "space_group": "Imma", "property": "dielectric response", "method": {"name": "r²SCAN perturbation theory, at 0 K", "program": "dft", "known_error": "In our tests against measurements, in r²SCAN, electronic permittivities under 5, in transition metals' compounds, were typically 10% off (4 crystals), and static ones under 20 were 4% off (85, mostly measured at room temperature)."}, "notes": ["In our tests on crystals that have gaps under 1.5 eV and no Pb or Bi, the electronic permittivity was up to 40% off.", "The indices and the reflectance, at normal incidence, hold well below the gap and above the vibrations, and the polarisability is by Clausius and Mossotti's relation. A single permittivity is a mean over directions, and the single index and the reflectance follow from the mean electronic permittivity. The principal indices are listed lowest first, and the birefringence is their spread.", "Tensors have x along a and y in the plane of a and b, and a Born tensor is that of the atom at its site's listed position, with a row for each direction of the field. An element's sites are numbered in the structure's order.", "The listed frequencies are harmonic, at Γ and transverse, with each degenerate set given once. Stability away from Γ wasn't calculated.", "The values leave out spin–orbit coupling."], "caution": "Some of these results are doubtful; see the notes after them.", "structure": {"cell": {"a": 5.938, "b": 12.95, "c": 7.252}, "sites": [["Ca", "4a", 0, 0, 0], ["Pt", "4c", 0.25, 0.25, 0.25], ["P", "8h", 0, 0.1392, 0.561], ["O", "4e", 0, 0.25, 0.6608], ["O", "8h", 0, 0.0574, 0.7037], ["O", "16j", 0.2178, 0.1361, 0.4434]], "relaxed_in": "r²SCAN", "starting_structure": "a guess, made by putting other elements into another crystal's structure, and relaxing or resizing it with learned potentials"}, "values": {"static_permittivity": 9.36, "electronic_permittivity": 3.55, "ionic_permittivity": 5.8, "refractive_index": 1.89, "principal_refractive_indices": [1.769, 1.824, 2.051], "birefringence": 0.282, "reflectance_below_the_gap": 0.094, "electronic_polarisability_Å3_per_formula_unit": 15.3, "static_permittivity_tensor": [[14.7, 0, 0], [0, 7.12, 0], [0, 0, 6.27]], "electronic_permittivity_tensor": [[4.21, 0, 0], [0, 3.13, 0], [0, 0, 3.33]], "born_charges_e": [{"site": "Ca", "mean": 2.82, "tensor": [[2.55, 0, 0], [0, 3.04, -0.54], [0, 0.03, 2.87]]}, {"site": "Pt", "mean": 1.49, "tensor": [[0.61, 0, -0.35], [0, 1.79, 0], [-0.31, 0, 2.09]]}, {"site": "P", "mean": 3.56, "tensor": [[3.65, 0, 0], [0, 3.3, -0.34], [0, -0.44, 3.74]]}, {"site": "O1", "mean": -1.57, "tensor": [[-0.95, 0, 0], [0, -2.44, 0], [0, 0, -1.3]]}, {"site": "O2", "mean": -1.74, "tensor": [[-1.19, 0, 0], [0, -1.74, 0.83], [0, 0.83, -2.3]]}, {"site": "O3", "mean": -1.6, "tensor": [[-1.78, 0.02, 0.55], [0.01, -1.37, 0.53], [0.54, 0.7, -1.63]]}], "infrared_active_frequencies_cm-1": [58, 123, 134, 141, 159, 178, 186, 207, 208, 223, 241, 282, 302, 357, 366, 401, 469, 480, 509, 603, 621, 636, 731, 891, 969, 975, 980, 1224, 1232], "permittivity_that_each_adds": [1.6, 1.23, 0.01, 0.02, 0.09, 0.55, 0.14, 0.26, 0.09, 0.34, 0.04, 0.0, 0.31, 0.02, 0.03, 0.09, 0.07, 0.11, 0.02, 0.04, 0.14, 0.06, 0.02, 0.04, 0.1, 0.03, 0.2, 0.09, 0.06], "other_optical_frequencies_cm-1": [93, 124, 130, 137, 153, 182, 187, 199, 220, 289, 296, 301, 309, 330, 381, 415, 426, 461, 481, 528, 572, 599, 608, 616, 652, 762, 902, 968, 984, 993, 1003, 1046, 1221, 1249], "highest_polar_longitudinal_frequency_cm-1": 1287}, "ground_state": {"method": "r²SCAN", "program": "dft", "energy_above_hull_meV_per_atom": 9, "magnetic_order": "none"}, "notes_on_the_results": {"notes": ["The k-mesh may be coarse for the vibrations. It wasn't refined further, since a small error in their forces would change the static permittivity by under 4%.", "The least direct gap is only 0.75 eV in r²SCAN, whose gaps are usually too narrow, so the electronic permittivity and the figures that grow with it may be too large. In our tests r²SCAN's ε∞ was 7% above measurement in GaAs, but 29% in Cu₂O, whose band edge has d states.", "Of the 5.80 that the ions add to the mean permittivity, 1.60 comes from the vibration at 58 cm⁻¹ (kinetic energy 56% Pt and 36% O), 1.23 from that at 123 cm⁻¹ (64% Ca, 21% Pt and 13% O) and 0.55 from that at 178 cm⁻¹ (67% Ca, 21% O and 10% P). The polar vibrations' mean frequency, weighted by what each adds and taken over inverse squares, is 98 cm⁻¹.", "The lowest optical vibration's kinetic energy is 56% Pt and 36% O, and the highest one's 60% O and 40% P.", "The structure's symmetry forbids piezoelectricity.", "The remaining notes are on the crystal's structure and ground state.", "The crystal's relaxation began in space group Pnma with 44 atoms in the primitive cell, and ended within 0.03 Å of the higher symmetry of space group Imma.", "In our tests on compounds of Rh, Ir, Pd, Pt or Au with oxygen or a halogen, so narrow a gap in r²SCAN was typically 45 to 65% narrower than HSE06's, which may itself be too wide."]}, "run_times": {"this_property": ["r²SCAN DFPT Γ-point phonons, permittivity and Born charges with their ground state (22 atoms, 135 k-points, 540-point k-mesh for the density and further k-points of its own for the field's response): 8.3 min on 16 vCPUs (Intel Xeon)."]}}